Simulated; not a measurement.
{"formula": "SrAg2SbCl8", "space_group": "P2/m", "property": "relaxed structure and formation energy", "method": {"name": "r²SCAN+rVV10", "program": "dft"}, "notes": ["The values with spin–orbit coupling rest on a further run, with no atom moved. All the others leave it out.", "The hull is built from a list of measured and predicted phases of these elements, in the same method. Most of those were relaxed by a learned potential and then loosely by DFT, which in a few left the potential's cell as it was.", "In our tests the cohesive energies of 22 transition metals missed by 0.4 eV per atom on average, and a compound carries its elements' errors in proportion.", "The states at the Fermi level are averaged over about 0.1 eV.", "A label such as Cl1 counts that element's sites, in the structure's order.", "Our list of phases has no other structure of this formula, so none was compared."], "caution": "Some of these results are doubtful; see the notes after them.", "values": {"formation_energy_eV_per_atom": -1.301, "energy_above_hull_meV_per_atom": 79, "cohesive_energy_eV_per_atom": 3.1, "band_gap_eV": 0.0, "states_at_fermi_level_per_eV_per_atom": 0.25, "unenhanced_sommerfeld_coefficient_mJ_per_K2_per_mol_of_atoms": 0.59, "density_g_per_cm3": 3.68, "volume_Å3_per_atom": 26.62, "magnetic_order": "none", "formation_energy_with_spin_orbit_eV_per_atom": -1.296, "band_gap_with_spin_orbit_eV": 0.0, "states_at_fermi_level_with_spin_orbit_per_eV_per_atom": 0.25, "dimensions_of_bonding": 3, "is_polar": false, "nearest_neighbours_Å": {"Sb–Cl": 2.56, "Ag–Cl": 2.65, "Sr–Cl": 2.78}, "neighbours": {"Ag": "6 Cl (2 at 2.65, 2 at 2.67 and 2 at 2.75 Å) [AgCl₆ octahedron, angles 78 to 99°]", "Sr": "6 Cl (2 at 2.78 and 4 at 2.93 Å) [SrCl₆ octahedron, angles 78 to 102°]", "Sb": "6 Cl (2 at 2.56 and 4 at 2.57 Å) [SbCl₆ octahedron]", "Cl1": "2 Ag at 2.65 Å and 1 Sr at 2.78 Å", "Cl2": "1 Sb at 2.56 Å and 2 Ag at 2.75 Å", "Cl3": "1 Sb at 2.57 Å, 1 Ag at 2.67 Å and 1 Sr at 2.93 Å"}, "lowest_mixture_of_other_formulas": [{"formula": "AgSbCl6", "space_group": "P4_2/m", "share_of_atoms": 0.333, "formation_energy_eV_per_atom": -0.886, "structure_is_by_analogy": true}, {"formula": "AgCl", "space_group": "Fm-3m", "share_of_atoms": 0.25, "formation_energy_eV_per_atom": -0.673, "structure_is_from": "the Materials Project"}, {"formula": "SrCl2", "space_group": "Pnma", "share_of_atoms": 0.25, "formation_energy_eV_per_atom": -2.932, "structure_is_by_analogy": true}, {"formula": "SbCl3", "space_group": "Pnma", "share_of_atoms": 0.167, "formation_energy_eV_per_atom": -1.099, "structure_is_from": "the Materials Project"}], "energy_above_that_mixture_meV_per_atom": 79}, "structure": {"cell": {"a": 6.149, "b": 8.177, "c": 6.353, "beta": 90.91}, "sites": [["Ag", "2i", 0, 0.2511, 0], ["Sr", "1g", 0.5, 0, 0.5], ["Sb", "1h", 0.5, 0.5, 0.5], ["Cl", "2m", 0.2278, 0, 0.1461], ["Cl", "2n", 0.2404, 0.5, 0.1802], ["Cl", "4o", 0.2619, 0.2795, 0.6713]], "relaxed_in": "r²SCAN+rVV10", "before_relaxation": {"source": "a calculated one from the Alexandria database", "space_group": "P-1", "cell": {"a": 6.406, "b": 6.48, "c": 8.396, "alpha": 93.01, "beta": 93.34, "gamma": 90.91}, "sites": [["Ag", "2i", 0.4889, 0.4901, 0.7529], ["Sr", "1a", 0, 0, 0], ["Sb", "1b", 0, 0, 0.5], ["Cl", "2i", 0.2045, 0.8058, 0.28], ["Cl", "2i", 0.2148, 0.8155, 0.7229], ["Cl", "2i", 0.2793, 0.2992, 0.5169], ["Cl", "2i", 0.3003, 0.3266, 0.0156]]}}, "notes_on_the_results": {"notes": ["DFT reaches this structure both by itself and after a learned potential has taken the relaxation's first steps. No distortion of lower symmetry was looked for, except any that an order of spins or orbitals brings, so the crystal may be unstable against one.", "The crystal's relaxation began in space group P-1 with 12 atoms in the primitive cell, and ended within 0.03 Å of the higher symmetry of space group P2/m.", "Through its 6 Cl, Ag shares edges with 2 Ag, and corners with 4 Sr and 4 Sb. Through its 6 Cl, Sr shares edges with 2 Sb, and corners with 8 Ag. Through its 6 Cl, Sb shares edges with 2 Sr, and corners with 8 Ag.", "The formation energy is relative to fcc Ag, fcc Sr (ferromagnetic in r²SCAN+rVV10, unlike the real metal; the moments lower that metal by about 8 meV per Sr atom), rhombohedral Sb and Cl₂ molecules.", "The SrCl₂ in the mixture lies 9 meV per atom below a measured form, which is in space group Fm-3m (COD 1541509).", "No lower state came from starting with parallel or opposed spins.", "Its Fermi level lies about 0.4 eV below a gap of about 2.6 eV, with 1 hole between them for every 12 atoms.", "In our runs, under 1% of the halogen-rich crystals that began from a measured structure were metals without moments. So the real crystal may distort, split its valences or take moments, and have a gap, though HSE06 seldom opened one in such a metal's own structure."], "on_the_method": {"known_error": "On compounds with a large volume per atom in our tests, it missed measured formation enthalpies by 0.06 eV per atom and volumes by 1.7% on average. Its competing phases and elements may have used any of our builds. Put on one zero, their energies agreed within 0.13 meV per atom in nine of ten, but about one magnetic run in fifty ended in another state."}}, "run_times": {"relaxation_and_ground_state": ["The learned potential PET-MAD, first guess at the structure, which DFT may not use (12 atoms): 17 s on 4 vCPUs (AMD EPYC).", "r²SCAN+rVV10 single point, 11 runs: from 7 s (12 atoms, 60 k-points, light settings) to 26 s (24 atoms, 32 k-points, spin-polarised, light settings) on 16 vCPUs (Intel Xeon), summing to 2.9 min.", "r²SCAN+rVV10 relaxation, 4 runs (12 atoms): from 16 s (48 k-points, 6 steps) to 31 s (280 k-points, 2 steps) on 16 vCPUs (Intel Xeon), summing to 1.8 min.", "r²SCAN+rVV10 single point with band energies (12 atoms, 144 k-points, bands at 373 k-points): 40 s on 16 vCPUs (Intel Xeon).", "r²SCAN+rVV10 single point with density of states (12 atoms, 60 k-points, 480-point k-mesh for the density of states): 13 s on 16 vCPUs (Intel Xeon).", "r²SCAN+rVV10+SOC single point with density of states (12 atoms, 60 k-points, 480-point k-mesh for the density of states): 97 s on 16 vCPUs (Intel Xeon).", "Together these used 1.9 vCPU-hours."]}}